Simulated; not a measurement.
{"formula": "LiPtIn2", "space_group": "Fm-3m", "property": "relaxed structure and formation energy", "method": {"name": "r²SCAN", "program": "our DFT code", "known_error": "On alloys and other crystals with few anions or none in our tests, it missed measured formation enthalpies by 0.05 eV per atom and volumes by 1.5% on average. Its competing phases and elements may have used one too. Put on one zero, their energies agreed within 0.13 meV per atom in nine of ten, but about one magnetic run in fifty ended in another state."}, "notes": ["A learned potential took the relaxation's first steps, and DFT finished it. No distortion of lower symmetry was looked for, except any that an order of spins or orbitals brings, so the crystal may be unstable against one.", "The values with spin–orbit coupling rest on a further run, with no atom moved. All the others leave it out. In our tests on six compounds, our DFT code and VASP differed by 0.01 eV per atom on average in the coupling's effect on the formation energy.", "The hull is built from a list of measured and predicted phases of these elements, in the same method. Most of those were relaxed by a learned potential and then loosely by DFT, which in a few left the potential's cell as it was.", "In our tests the cohesive energies of 22 transition metals missed by 0.4 eV per atom on average, and a compound carries its elements' errors in proportion.", "The states at the Fermi level are averaged over about 0.1 eV.", "The formation energy is relative to bcc Li, fcc Pt and tetragonal In.", "Our list of phases has no other structure of this formula, so none was compared."], "values": {"formation_energy_eV_per_atom": -0.592, "energy_above_hull_meV_per_atom": 21, "cohesive_energy_eV_per_atom": 3.61, "band_gap_eV": 0.0, "states_at_fermi_level_per_eV_per_atom": 0.23, "unenhanced_sommerfeld_coefficient_mJ_per_K2_per_mol_of_atoms": 0.54, "density_g_per_cm3": 10.24, "volume_Å3_per_atom": 17.5, "magnetic_order": "none", "formation_energy_with_spin_orbit_eV_per_atom": -0.58, "band_gap_with_spin_orbit_eV": 0.0, "states_at_fermi_level_with_spin_orbit_per_eV_per_atom": 0.23, "dimensions_of_bonding": 3, "is_polar": false, "nearest_neighbours_Å": {"Li–In": 2.83, "Pt–In": 2.83}, "neighbours": {"Li": "8 In at 2.83 Å and 6 Pt at 3.27 Å", "Pt": "8 In at 2.83 Å and 6 Li at 3.27 Å", "In": "4 Li at 2.83 Å, 4 Pt at 2.83 Å and 6 In at 3.27 Å"}, "lowest_mixture_of_other_formulas": [{"formula": "LiPt2In4", "space_group": "R-3m", "share_of_atoms": 0.583, "formation_energy_eV_per_atom": -0.623, "structure_is_by_analogy": true}, {"formula": "Li2PtIn2", "space_group": "R-3m", "share_of_atoms": 0.417, "formation_energy_eV_per_atom": -0.599, "structure_is_from": "OQMD"}], "energy_above_that_mixture_meV_per_atom": 21}, "structure": {"cell": {"a": 6.542}, "sites": [["Li", "4a", 0, 0, 0], ["Pt", "4b", 0.5, 0.5, 0.5], ["In", "8c", 0.25, 0.25, 0.25]], "relaxed_in": "r²SCAN", "before_relaxation": {"source": "a calculated one from the Materials Project", "space_group": "Fm-3m", "cell": {"a": 6.543}, "sites": [["Li", "4a", 0, 0, 0], ["Pt", "4b", 0.5, 0.5, 0.5], ["In", "8c", 0.25, 0.25, 0.25]]}}, "notes_on_the_results": {"notes": ["The relaxed crystal is itself among the listed phases, one from the Materials Project, and the Materials Project or the COD lists a sample in its space group.", "No moments survive from a start with parallel spins."]}, "run_times": {"relaxation_and_ground_state": ["Our DFT code, r²SCAN single point, 3 runs (4 atoms): from 6 s (5×5×5 k-mesh, spin-polarised) to 7 s (8×8×8 k-mesh, light settings) on 4 vCPUs (AMD EPYC), summing to 20 s.", "Our DFT code, r²SCAN relaxation, 2 runs (4 atoms, 4 steps): 8 s (8×8×8 k-mesh) and 10 s (15×15×15 k-mesh) on 4 vCPUs (AMD EPYC).", "Our DFT code, r²SCAN single point with band energies (4 atoms, 9×9×9 k-mesh, bands at 108 k-points): 7 s on 4 vCPUs (AMD EPYC).", "Our DFT code, r²SCAN single point with density of states (4 atoms, 2,000 k-points): 8 s on 4 vCPUs (AMD EPYC).", "Our DFT code, r²SCAN+SOC single point with density of states (4 atoms, 2,000 k-points): 6 s on 16 vCPUs (AMD EPYC).", "Together these used 5.1 vCPU-minutes."]}}